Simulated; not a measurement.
{"formula": "La3Ir3O11", "space_group": "Pn-3", "property": "Bader charges", "method": {"name": "r²SCAN, with Bader's analysis of the density", "program": "our DFT code", "known_error": "In our tests on over 100 crystals, our DFT code's and VASP's mean charges of an element differed by 0.01 e in the median, and by about 0.3 e at most, in perchlorates, where our DFT code's match a calculation with all the electrons."}, "notes": ["Sites are numbered by element in the order of the structure's list, and are given only where an element's atoms differ by 0.05 e or more.", "A Bader charge is not an oxidation state: in a salt it's usually smaller, and in an alloy it also counts how the atoms share the space.", "Our own script averages the atoms' charges, and gives any maximum of the density on a bond between two like atoms of a non-metal or metalloid to those atoms.", "Electrons between the atoms, as in an electride, count as an atom's unless the density has a maximum there.", "The values leave out spin–orbit coupling.", "The remaining notes are on the crystal's structure and ground state.", "Without a U, r²SCAN can turn an insulating oxide or halide with moments into a metal.", "The magnetic orders were compared without spin–orbit coupling, which is strong on Ir, and can change which is lowest.", "r²SCAN can give a metal moments that are too large, or that the real one lacks, and can choose the wrong order."], "caution": "The crystal's structure or ground state is in some doubt; see the notes after the results.", "values": {"mean_charges_e": {"La": 2.17, "Ir": 1.84, "O": -1.09}, "charges_of_unlike_sites_e": {"O1": -1.3, "O2": -0.98, "O3": -1.08}, "mean_basin_volumes_Å3": {"La": 17.9, "Ir": 11.8, "O": 11.4}}, "structure": {"origin_choice": 2, "cell": {"a": 9.501}, "sites": [["La", "4b", 0, 0, 0], ["La", "8e", 0.3863, 0.3863, 0.3863], ["Ir", "12g", 0.0926, 0.75, 0.25], ["O", "8e", 0.1444, 0.1444, 0.1444], ["O", "12f", 0.614, 0.25, 0.25], ["O", "24h", 0.042, 0.0852, 0.747]], "relaxed_in": "r²SCAN", "starting_structure": "a measured one from the Crystallography Open Database"}, "ground_state": {"method": "r²SCAN", "program": "our DFT code", "energy_above_hull_meV_per_atom": 0, "magnetic_order": "ferrimagnetic", "kind_of_order_is_decided_in_this_method": false}, "notes_on_the_results": {"notes": ["The remaining notes are on the crystal's structure and ground state.", "The magnetic order is undecided, since the lowest states are too close to rank with confidence.", "Spin–orbit coupling takes the ground state's largest spin moment from 0.44 to 0.14 μB."]}, "run_times": {"this_property": ["Our DFT code, r²SCAN single point with Bader charges (68 atoms, 108 k-points, spin-polarised): 4.6 min on 16 vCPUs (AMD EPYC)."]}}